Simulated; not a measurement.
{"title": "HF turning OH into H₂O, on bare amorphous HfO₂ (after 1 HF)", "sort": "an anion's removal by an acid", "process": "chemical etching, by neutral molecules or atoms in a vacuum, with no ions, light or solvent", "equation": "*Hf + *OH + HF(g) → *Hf–F + H₂O(g)", "notation": "A star marks an atom that is bound to the rest of the solid, a dot a dangling bond, and (g) one molecule or atom in the gas. A cation is written with every halogen that touches it, shared ones included, and without its other anions, so that isn't its valence.", "surface": "bare amorphous HfO₂. The surface had already been through *Hf + *O + HF(g) → *Hf–F + *O–H. Each earlier step gave the lowest such product that a search found, whatever its barrier.", "molecules": ["HF, hydrogen fluoride"], "series": [{"series": "A molecule parts over two of the surface's atoms (the etchant: HF; the proton's relay: none; the earlier steps: 1 × HF on one anion; the atoms to which its halves are drawn: a cation and OH)", "what_changes": "the surface and its site", "here": "bare amorphous HfO₂; Hf and OH"}, {"series": "A molecule parts over two of the surface's atoms (the etchant: HX; the proton's relay: none; the surface: bare amorphous HfO₂; the earlier steps: 1 × HX on one O; the atoms to which its halves are drawn: Hf and OH)", "what_changes": "the halogen X", "here": "F"}], "method": {"slab": "The slab was cut from a glass that the learned potential PET-MAD-S 1.6 quenched from the melt, and that r²SCAN+rVV10 relaxed to zero stress. Its lower part is held, and carries three split water molecules. That potential placed the water, and annealed the slab, and r²SCAN+rVV10 then chose among several forms. For this record DFT relaxed all but the 49 held atoms of the slab's 95 (Hf₂₈H₇O₅₉F), in a periodic cell of 11.05 by 10.82 Å at 92° (1.19 nm²) that is 27.5 Å high.", "dft": "Plane-wave PAW DFT, with a cutoff of 570 eV (around which the plane waves fade out), the Γ point alone, Gaussian smearing of 0.01 eV and a dipole correction. Each gas is one molecule in a box, at the same cutoff. Structures were converged on r²SCAN+rVV10's own forces, to 0.03 eV/Å unless a doubt says otherwise, by our optimiser, in which a learned potential only chooses the next point. Each energy is then a single point with a search for lower electronic states, magnetic ones included. The values in HSE06-D3(BJ), rev-vdW-DF2, RPBE and ωB97M-V are such single points on r²SCAN+rVV10's structures, and not those methods' own minima or saddles. RPBE has no dispersion term, so can put a state that dispersion binds, as it does a large adsorbed molecule, far too high.", "search": "Paths were searched with the potential PET-MAD (PET-MAD-S 1.6, learned from r²SCAN without spin), with D3(BJ) added. From 3 choices of reacting atoms it relaxed 112 poses with the bonds half made, tried to climb from 16 of them to saddles, and drove the bonds from 10 other starts, and found 11 paths, repeats included. The choices were of these sorts: over two bonded atoms; over two atoms that aren't bonded. 5 of the lowest paths were then tried in DFT. The record gives one that runs downhill from the gas if there is one, and otherwise the lowest, preferring those without side reactions. Each saddle has a negative curvature in DFT, and was followed down on both sides. A lower path, or another reaction altogether, may exist. Any barrier between the gas and the path's start wasn't searched for in DFT. Beside those counts, a second search from 39 new starts, with another learned potential, offered DFT two further paths. The path that is given came from it. The lowest product was also sought by a second search, from new starts. DFT also relaxed an adsorbed form that an earlier search had met on this surface, for this step or another. That gave the adsorbed complex.", "zero_point_terms": "They are harmonic, from the vibrations of 14 atoms at and around the reacting bonds, with all the others held.", "warnings": "The optimiser's points go through the program's interface for dynamics, which can warn of a trajectory's energy whenever the search jumps to an unrelated structure. A real change of electronic state at a given structure shows against its single point, and is then listed as a doubt."}, "known_errors": ["This sort of step hasn't been checked against measurements. Where 17 saddles from the same search were set against experiments, mostly for small molecules on silicon and metals, r²SCAN+rVV10's energy from the gas was off by 0.38 eV on average (70% of their mean size), and too low in 16.", "In a random 44 steps with a whole barrier, a harder search from another seed moved that by a mean 0.04 eV (3%), and lowered no highest saddle by over 0.05 eV, but in two it found only a barrier 0.3 or 0.5 eV (5 or 48%) higher. Of eight with a partial or stray path, it lowered one by 1.05 eV (75% of those barriers' mean). Of 11 with no barrier, it gave a saddle in one. ", "Energies are electronic ones, extrapolated to no smearing, with no zero-point, thermal or entropy terms and no spin–orbit coupling. They hold for this slab and coverage, and the slab's size wasn't varied for this case.", "A surface that earlier steps prepared may not be in its lowest form. "], "doubts": ["This is one patch of 1.2 nm² of one glass, whose sites differ from each other and from other patches'.", "Some of these results are doubtful; see the notes after them."], "reacting_bonds": {"mechanism_searched": "The molecule's F goes to Hf. Its H goes to OH, which leaves as H₂O.", "site_and_mechanism": "over two bonded atoms", "bonds_to_form": ["Hf74–F96", "O72–H97"], "bonds_to_break": ["F96–H97"], "bonds_free_to_break_or_stay": ["O72–Hf55", "O72–Hf74"]}, "outcome": "One saddle was found on the path. The step's largest rise is from the path's end to the products apart. Once what leaves is taken away, F96 moves by 1.5 Å and bonds to Hf55. No path with both motions was calculated, and one may rise higher.", "values": [{"quantity": "barrier", "definition": "The energy of the saddle less that of the adsorbed complex. The path itself starts 0.16 eV above the latter, and no barrier between those two was calculated.", "eV": {"r²SCAN+rVV10": 0.22, "HSE06-D3(BJ)": 0.2, "rev-vdW-DF2": 0.18, "RPBE": 0.02, "ωB97M-V": 0.35}, "agreement": "The slab's 4 methods with dispersion span 0.17 eV, or 77% of r²SCAN+rVV10's value.", "zero_point_term_to_add_eV": {"r²SCAN+rVV10": -0.06}}, {"quantity": "saddle's energy from the gas", "definition": "The energy of the saddle less that of the reactants apart. It's negative where the saddle lies below the gas's level.", "eV": {"r²SCAN+rVV10": -0.41, "HSE06-D3(BJ)": -0.29, "rev-vdW-DF2": -0.3, "RPBE": 0.03, "ωB97M-V": -0.21}, "agreement": "The slab's 4 methods with dispersion agree on the sign, and span 0.20 eV, or 49% of r²SCAN+rVV10's value.", "zero_point_term_to_add_eV": {"r²SCAN+rVV10": 0.02}}, {"quantity": "reverse barrier", "definition": "The energy of the saddle less that of the path's end.", "eV": {"r²SCAN+rVV10": 0.22, "HSE06-D3(BJ)": 0.25, "rev-vdW-DF2": 0.21, "RPBE": 0.3, "ωB97M-V": 0.24}, "agreement": "The slab's 4 methods with dispersion span 0.04 eV, or 18% of r²SCAN+rVV10's value.", "zero_point_term_to_add_eV": {"r²SCAN+rVV10": -0.09}}, {"quantity": "largest rise", "definition": "Each method's own largest rise from one state to a later one, between the reactants and the products, among the states that it calculated. In r²SCAN+rVV10 it's from the path's end to the products apart.", "eV": {"r²SCAN+rVV10": 0.52, "HSE06-D3(BJ)": 0.51, "rev-vdW-DF2": 0.43, "RPBE": 0.1, "ωB97M-V": 0.48}, "agreement": "The slab's 4 methods with dispersion span 0.09 eV, or 17% of r²SCAN+rVV10's value.", "zero_point_term_to_add_eV": {"r²SCAN+rVV10": -0.11}}, {"quantity": "adsorption energy", "definition": "The energy of the adsorbed complex less that of the reactants apart. It's negative where the gas binds, before it reacts. Only places near the reacting sites were searched.", "eV": {"r²SCAN+rVV10": -0.63, "HSE06-D3(BJ)": -0.49, "rev-vdW-DF2": -0.48, "RPBE": 0.01, "ωB97M-V": -0.56}, "agreement": "The slab's 4 methods with dispersion agree on the sign, and span 0.15 eV, or 24% of r²SCAN+rVV10's value.", "zero_point_term_to_add_eV": {"r²SCAN+rVV10": 0.08}}, {"quantity": "reaction energy", "definition": "The energy of the products apart less that of the reactants apart. It's negative where the step releases energy. The surface after was relaxed from this path's end, and may not be in its lowest form.", "eV": {"r²SCAN+rVV10": -0.11, "HSE06-D3(BJ)": -0.04, "rev-vdW-DF2": -0.08, "RPBE": -0.18, "ωB97M-V": -0.08}, "agreement": "The slab's 4 methods with dispersion agree on the sign, and span 0.07 eV, or 64% of r²SCAN+rVV10's value. RPBE, without dispersion, has the same sign as r²SCAN+rVV10.", "zero_point_term_to_add_eV": {"r²SCAN+rVV10": 0.0}}, {"quantity": "reaction energy before anything leaves", "definition": "The energy of the path's end less that of the reactants apart.", "eV": {"r²SCAN+rVV10": -0.63, "HSE06-D3(BJ)": -0.54, "rev-vdW-DF2": -0.51, "RPBE": -0.28, "ωB97M-V": -0.46}, "agreement": "The slab's 4 methods with dispersion agree on the sign, and span 0.17 eV, or 27% of r²SCAN+rVV10's value. RPBE, without dispersion, has the same sign as r²SCAN+rVV10.", "zero_point_term_to_add_eV": {"r²SCAN+rVV10": 0.11}}, {"quantity": "desorption energy of what leaves", "definition": "The energy of the products apart less that of the path's end. It includes the surface's relaxation afterwards, and no barrier to it was searched for.", "eV": {"r²SCAN+rVV10": 0.52, "HSE06-D3(BJ)": 0.51, "rev-vdW-DF2": 0.43, "RPBE": 0.1, "ωB97M-V": 0.38}, "agreement": "The slab's 4 methods with dispersion agree on the sign, and span 0.14 eV, or 27% of r²SCAN+rVV10's value. RPBE, without dispersion, has the same sign as r²SCAN+rVV10.", "zero_point_term_to_add_eV": {"r²SCAN+rVV10": -0.11}}], "rate_constants": {"about": "log₁₀ of rates in s⁻¹ over one saddle at one site, by harmonic transition-state theory. Each takes its method's energies, and r²SCAN+rVV10's quantum vibrations of the atoms that the zero-point terms cover, with those under 50 cm⁻¹ raised to that. The spread is that of the methods with dispersion. It isn't the whole error, since tunnelling, other paths, anharmonic motion and the other atoms' entropy are left out. None is given where a barrier is too low for the theory, or from a molecule that the method binds by under 3kT. They haven't been checked against measurements, and aren't rates of growth or etching.", "tables": [{"of": "From the gas over the saddle. It's for a free site and an ideal gas at 1 Torr, and holds while adsorbed molecules mostly desorb again. None is given where they would mostly fill the site. The products lie above this saddle, so the whole step can be far slower.", "rates": [{"celsius": 250, "log10_per_second": {"r²SCAN+rVV10": null, "HSE06-D3(BJ)": null, "rev-vdW-DF2": null, "RPBE": 2.4, "ωB97M-V": 4.7}}, {"celsius": 600, "log10_per_second": {"r²SCAN+rVV10": null, "HSE06-D3(BJ)": 4.3, "rev-vdW-DF2": 4.4, "RPBE": 2.5, "ωB97M-V": 3.9}}]}, {"of": "From the adsorbed complex over the saddle. The molecule can desorb instead, so this doesn't rank gases by how readily they react. The products lie above this saddle, so the whole step can be far slower.", "rates": [{"celsius": 25, "log10_per_second": {"r²SCAN+rVV10": 10.2, "HSE06-D3(BJ)": 10.4, "rev-vdW-DF2": 10.8, "RPBE": null, "ωB97M-V": 8.0}, "spread_in_decades": 2.8}, {"celsius": 250, "log10_per_second": {"r²SCAN+rVV10": 11.4, "HSE06-D3(BJ)": 11.5, "rev-vdW-DF2": 11.7, "RPBE": null, "ωB97M-V": 10.1}, "spread_in_decades": 1.6}, {"celsius": 600, "log10_per_second": {"r²SCAN+rVV10": 12.0, "HSE06-D3(BJ)": 12.0, "rev-vdW-DF2": 12.2, "RPBE": null, "ωB97M-V": 11.2}, "spread_in_decades": 1.0}]}, {"of": "Backwards from the path's end over the saddle. The molecule can desorb instead, so this doesn't rank gases by how readily they react.", "rates": [{"celsius": 25, "log10_per_second": {"r²SCAN+rVV10": 10.3, "HSE06-D3(BJ)": 9.7, "rev-vdW-DF2": 10.4, "RPBE": null, "ωB97M-V": 9.8}, "spread_in_decades": 0.7}, {"celsius": 250, "log10_per_second": {"r²SCAN+rVV10": 11.2, "HSE06-D3(BJ)": 10.8, "rev-vdW-DF2": 11.2, "RPBE": null, "ωB97M-V": 10.9}, "spread_in_decades": 0.4}, {"celsius": 600, "log10_per_second": {"r²SCAN+rVV10": 11.6, "HSE06-D3(BJ)": 11.4, "rev-vdW-DF2": 11.7, "RPBE": null, "ωB97M-V": 11.5}, "spread_in_decades": 0.3}]}]}, "notes": ["A separate search over sites and conformers found no product of this equation alone that lies more than 0.05 eV below this path's.", "In the potential, 1 of the 11 paths that were found reached the product with no saddle."], "states": {"about": "All of these are r²SCAN+rVV10's, unless a key names another method. An atom's number is its place in the cell, and a bonded neighbour is any atom within about 1.3 times the sum of the covalent radii, which at a saddle can be a mere contact. Energies count from the surface before the step, with any arriving gas far away. An imaginary wavenumber is from DFT's curvature along a direction that the optimiser's model gave, so its size is a lower limit. Stiff vibrations are the harmonic ones above 1300 cm⁻¹, of the atoms around the reacting bonds alone. A slab's gap and edges are those of the whole thin slab at its k-points, surface states and underside included, so they aren't the material's own. Where a molecule has no bound empty level, its LUMO is a state of its box. The dipole is the whole cell's, and is positive where its positive end is on top.", "in_order": [{"state": "the surface before the step", "is": "a minimum", "lengths_Å": {"O72–Hf55": 2.13, "O72–Hf74": 2.15}, "stiff_vibrations_per_cm": [3536], "bonded_neighbours_Å": {"Hf55": "O81 1.98, O70 1.99, O72 2.13, O51 2.16, O44 2.17, O66 2.20", "O72": "H95 0.98, Hf55 2.13, Hf74 2.15", "Hf74": "O77 1.96, O82 1.98, O58 2.00, O72 2.15, O66 2.22"}, "bader_charges_e": {"Hf55": 2.69, "O72": -1.32, "Hf74": 2.67}, "gap_eV": {"r²SCAN+rVV10": 4.3, "HSE06-D3(BJ)": 5.38}, "band_edges_from_the_vacuum_eV": {"r²SCAN+rVV10": {"highest_filled": -7.04, "lowest_empty": -2.75}, "HSE06-D3(BJ)": {"highest_filled": -7.76, "lowest_empty": -2.38}}, "dipole_e_Å": -0.33}, {"state": "the arriving gas", "is": "a molecule of HF", "lengths_Å": {"F96–H97": 0.92}, "stiff_vibrations_per_cm": [4095], "bonded_neighbours_Å": {"F96": "H97 0.92", "H97": "F96 0.92"}, "bader_charges_e": {"F96": -0.72, "H97": 0.72}, "homo_lumo_gap_eV": {"r²SCAN+rVV10": 9.73, "HSE06-D3(BJ)": 10.74}}, {"state": "the adsorbed complex", "is": "a minimum off the path, the lowest that was found with the gas whole, which may lie at another site", "energy_eV": -0.63, "lengths_Å": {"F96–H97": 0.99, "F96–Hf62": 2.5, "H97–O63": 1.59}, "stiff_vibrations_per_cm": [2780, 3523], "bonded_neighbours_Å": {"Hf62": "O42 1.99, O78 2.01, O61 2.04, O80 2.11, O53 2.15, O54 2.26, F96 2.50", "O63": "Hf73 2.11, Hf52 2.16, Hf60 2.20", "F96": "H97 0.99, Hf62 2.50", "H97": "F96 0.99"}, "bader_charges_e": {"Hf62": 2.69, "O63": -1.38, "F96": -0.77, "H97": 0.72, "sum over the atoms from the gas": -0.06}, "gap_eV": {"r²SCAN+rVV10": 4.38, "HSE06-D3(BJ)": 5.47}, "dipole_e_Å": -0.4, "other_bonds_since_the_reactants": "Hf62–F96 formed"}, {"state": "the path's start", "is": "a minimum", "energy_eV": -0.47, "lengths_Å": {"Hf74–F96": 2.37, "O72–H97": 1.56, "F96–H97": 0.97, "O72–Hf55": 2.13, "O72–Hf74": 2.27}}, {"state": "the saddle", "is": "a saddle", "energy_eV": -0.41, "lengths_Å": {"Hf74–F96": 2.17, "O72–H97": 1.18, "F96–H97": 1.16, "O72–Hf55": 2.13, "O72–Hf74": 2.5}, "angles_deg": {"H97–F96–Hf74": 84, "O72–Hf74–F96": 57, "F96–H97–O72": 150, "Hf55–O72–H97": 140, "Hf74–O72–H97": 68}, "imaginary_wavenumber_per_cm": 237, "stiff_vibrations_per_cm": [1483, 1582, 3146], "bonded_neighbours_Å": {"Hf55": "O81 1.97, O70 1.98, O72 2.13, O51 2.15, O44 2.15, O66 2.21", "O72": "H95 1.00, H97 1.18, Hf55 2.13, Hf74 2.50", "Hf74": "O77 1.94, O82 1.97, O58 2.05, O66 2.25, O72 2.50, F96 2.17, H97 2.34", "F96": "H97 1.16, Hf74 2.17", "H97": "F96 1.16, O72 1.18, Hf74 2.34"}, "bader_charges_e": {"Hf55": 2.7, "O72": -1.34, "Hf74": 2.69, "F96": -0.75, "H97": 0.69}, "gap_eV": {"r²SCAN+rVV10": 4.33, "HSE06-D3(BJ)": 5.42}, "dipole_e_Å": -0.49}, {"state": "the path's end", "is": "a minimum", "energy_eV": -0.63, "lengths_Å": {"Hf74–F96": 1.99, "O72–H97": 1.0, "F96–H97": 1.51, "O72–Hf55": 2.16, "O72–Hf74": 3.51}, "stiff_vibrations_per_cm": [1680, 3145, 3346], "bonded_neighbours_Å": {"Hf55": "O81 1.95, O70 1.98, O51 2.14, O72 2.16, O44 2.18, O66 2.21", "O72": "H95 0.99, H97 1.00, Hf55 2.16", "Hf74": "O77 1.93, O82 1.97, O58 2.05, O66 2.30, F96 1.99", "F96": "Hf74 1.99", "H97": "O72 1.00"}, "bader_charges_e": {"Hf55": 2.7, "O72": -1.28, "Hf74": 2.69, "F96": -0.76, "H97": 0.67}, "gap_eV": {"r²SCAN+rVV10": 4.36, "HSE06-D3(BJ)": 5.45}, "dipole_e_Å": -0.48}, {"state": "the surface after the step", "is": "a minimum", "lengths_Å": {"Hf74–F96": 2.14}, "bonded_neighbours_Å": {"Hf55": "O81 1.97, O70 1.99, O44 2.14, O51 2.16, O66 2.21, F96 2.09", "Hf74": "O77 1.96, O82 1.97, O58 1.99, O66 2.24, O51 2.60, F96 2.14", "F96": "Hf55 2.09, Hf74 2.14"}, "bader_charges_e": {"Hf55": 2.71, "Hf74": 2.69, "F96": -0.76}, "gap_eV": {"r²SCAN+rVV10": 4.28, "HSE06-D3(BJ)": 5.36}, "band_edges_from_the_vacuum_eV": {"r²SCAN+rVV10": {"highest_filled": -7.18, "lowest_empty": -2.89}, "HSE06-D3(BJ)": {"highest_filled": -7.9, "lowest_empty": -2.53}}, "dipole_e_Å": -0.44, "other_bonds_since_the_reactants": "Hf55–F96 formed"}, {"state": "the leaving gas", "is": "a molecule of H₂O", "lengths_Å": {"O72–H97": 0.96}, "stiff_vibrations_per_cm": [1642, 3812, 3914], "bonded_neighbours_Å": {"O72": "H97 0.96, H95 0.96", "H97": "O72 0.96"}, "bader_charges_e": {"O72": -1.14, "H97": 0.57}, "homo_lumo_gap_eV": {"r²SCAN+rVV10": 7.22, "HSE06-D3(BJ)": 7.97}}]}, "structures": {"about": "Positions in Å of the reacting groups and the atoms that hold them, with the vacuum along +z. The minima and saddles are r²SCAN+rVV10's. The slab is periodic in its plane, so two bonded atoms may be printed a cell apart.", "the path's start": "O44 5.71 4.45 13.67; O51 3.75 3.06 14.71; Hf55 5.11 4.37 15.75; O58 4.49 0.36 14.52; O66 6.28 2.56 15.31; O70 6.37 5.76 16.40; O72 4.60 3.07 17.35; Hf74 4.97 1.06 16.35; O77 6.60 0.03 16.60; O81 3.57 5.61 15.66; O82 3.42 -0.13 16.64; H95 3.62 3.14 17.52; F96 5.29 1.23 18.70; H97 5.08 2.17 18.53", "the saddle": "O44 5.72 4.45 13.67; O51 3.75 3.09 14.73; Hf55 5.11 4.41 15.74; O58 4.50 0.37 14.51; O66 6.27 2.57 15.36; O70 6.38 5.79 16.39; O72 4.53 3.26 17.43; Hf74 4.99 1.03 16.39; O77 6.59 -0.05 16.57; O81 3.59 5.66 15.66; O82 3.43 -0.14 16.64; H95 3.54 3.26 17.56; F96 5.36 1.44 18.48; H97 4.99 2.50 18.21", "the path's end": "O44 5.73 4.46 13.67; O51 3.76 3.15 14.79; Hf55 5.11 4.49 15.76; O58 4.44 0.46 14.48; O66 6.23 2.61 15.44; O70 6.42 5.84 16.39; O72 4.40 4.07 17.76; Hf74 5.02 0.90 16.39; O77 6.65 -0.11 16.62; O81 3.64 5.76 15.59; O82 3.51 -0.36 16.60; H95 3.44 3.88 17.73; F96 4.99 1.75 18.19; H97 4.76 3.24 18.18"}, "notes_on_the_results": {"doubts": ["In the adsorbed complex, from which the barrier counts, the gas is bonded to Hf62 and not to the reacting site. It binds there by 0.63 eV in r²SCAN+rVV10, so much of that value may be its release, and not the reaction's own barrier."]}, "run_times": ["search for the lowest product with the learned potential PET-MAD and D3(BJ), 2 runs (95 to 97 atoms): 249 to 302 s each on 16 vCPUs (AMD EPYC).", "r²SCAN+rVV10 relaxation, with the learned potential PET-MAD choosing the steps, 14 runs (93 to 97 atoms): 45 to 307 s each on 16 vCPUs (AMD EPYC, AMD EPYC 9755, Intel Xeon, Intel Xeon 6975P-C, Intel Xeon Platinum 8488C).", "r²SCAN+rVV10 single point, with a search for lower electronic states, 17 runs (93 to 97 atoms): 87 to 434 s each on 16 vCPUs (AMD EPYC, AMD EPYC 9755, Intel Xeon, Intel Xeon 6975P-C).", "r²SCAN+rVV10 relaxation of a molecule in the DFT code, with the learned potential PET-MAD choosing the steps, 2 runs (2 to 3 atoms): 11 to 39 s each on 8 vCPUs (AMD EPYC, Intel Xeon).", "r²SCAN+rVV10 single point of a molecule in the DFT code, with a search for lower electronic states, 2 runs (2 to 3 atoms): 17 to 51 s each on 8 vCPUs (AMD EPYC, Intel Xeon).", "relaxations with the learned potential PET-MAD and D3(BJ), 2 runs (94 to 95 atoms): 107 to 252 s each on 8 vCPUs (AMD EPYC, Intel Xeon).", "search for the step's paths with the learned potential PET-MAD and D3(BJ) (97 atoms): 3,370 s on 16 vCPUs (AMD EPYC).", "starts for a second search with the learned potential PET-MAD and D3(BJ) (97 atoms): 339 s on 8 vCPUs (AMD EPYC).", "searches for saddles and their ends with a learned potential, and not DFT (97 atoms): 81 s on one shared H100.", "single points on a second search's paths with the learned potential PET-MAD and D3(BJ) (97 atoms): 171 s on 4 vCPUs (AMD EPYC).", "r²SCAN+rVV10 search for saddles and their ends in the DFT code, with the learned potential PET-MAD choosing the steps (97 atoms): 1,748 s on 16 vCPUs (Intel Xeon).", "first guesses at the step's saddles with the learned potential PET-MAD and D3(BJ) (97 atoms): 442 s on 16 vCPUs (AMD EPYC).", "relaxations with a learned potential, and not DFT (94 atoms): 27 s on one shared H100.", "checks of the proposed structures with the learned potential PET-MAD and D3(BJ) (97 atoms): 31 s on 8 vCPUs (AMD EPYC).", "rev-vdW-DF2 single point of a molecule in the DFT code, with a search for lower electronic states, 2 runs (2 to 3 atoms): 9 to 31 s each on 8 vCPUs (AMD EPYC, Intel Xeon).", "RPBE single point of a molecule in the DFT code, with a search for lower electronic states, 2 runs (2 to 3 atoms): 6 to 16 s each on 8 vCPUs (AMD EPYC, Intel Xeon).", "HSE06-D3(BJ) single point of a molecule in the DFT code, with a search for lower electronic states, 2 runs (2 to 3 atoms): 12 to 29 s each on 8 vCPUs (AMD EPYC, Intel Xeon).", "ωB97M-V single point of a molecule in the DFT code, with a search for lower electronic states, 2 runs (2 to 3 atoms): 30 to 82 s each on 8 vCPUs (AMD EPYC, Intel Xeon).", "rev-vdW-DF2 single point, with a search for lower electronic states (95 atoms): 100 s on 16 vCPUs (Intel Xeon).", "RPBE single point, with a search for lower electronic states (95 atoms): 144 s on 16 vCPUs (Intel Xeon).", "HSE06-D3(BJ) single point, with a search for lower electronic states (95 atoms): 831 s on 16 vCPUs (Intel Xeon).", "ωB97M-V single point, with a search for lower electronic states (95 atoms): 3,101 s on 16 vCPUs (Intel Xeon).", "rev-vdW-DF2 single points on 4 structures in the DFT code, with a search for lower electronic states (97 atoms): 324 s on 16 vCPUs (Intel Xeon 6975P-C).", "RPBE single points on 4 structures in the DFT code, with a search for lower electronic states (97 atoms): 346 s on 16 vCPUs (AMD EPYC 9755).", "HSE06-D3(BJ) single points on 4 structures in the DFT code, with a search for lower electronic states (97 atoms): 92 s on one H100.", "ωB97M-V single points on 4 structures in the DFT code, with a search for lower electronic states (97 atoms): 186 s on one H100.", "r²SCAN+rVV10 force constants by finite differences in the DFT code, 5 runs (94 to 97 atoms): 736 to 1,874 s each on 16 vCPUs (AMD EPYC, AMD EPYC 9755, Intel Xeon).", "r²SCAN+rVV10 force constants by finite differences in the DFT code, 2 runs (2 to 3 atoms): 25 to 79 s each on 8 vCPUs (AMD EPYC, AMD EPYC 9755)."]}